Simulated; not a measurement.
{"formula": "Ba2Sr3Sb4", "space_group": "P2_1/c", "property": "surface energy and band edges", "of": {"face": "(0 1 0)", "termination": "Ba, with Sr at 0.25 Å beneath it as cut"}, "method": {"name": "r²SCAN+rVV10 on a slab, with HSE06 for the band edges that are marked so", "program": "dft", "known_error": "In our tests on ten faces, ionisation energies were on average 0.4 eV off in HSE06 and 0.8 in r²SCAN, and up to 1.1 and 1.7 too low (MgO), and seven faces' affinities 0.3 and 0.4 eV off on average, and up to 0.9 and 1.2; the surface energy is untested."}, "notes": ["The slab is bare and stoichiometric. A learned potential (PET-OMat) chose its cut and starting positions, from which r²SCAN+rVV10 relaxed it, with its middle held. A reconstruction may have been missed.", "The values leave out spin–orbit coupling.", "The remaining notes are on the crystal's structure and ground state.", "Without spin–orbit coupling, a narrow gap in r²SCAN+rVV10 of a compound of Sb, Te, Hg or Tl can be too wide as well as too narrow."], "values": {"surface_energy_J_per_m2": 0.63, "ionisation_energy_eV": 2.66, "electron_affinity_eV": 2.15, "ionisation_energy_hse06_eV": 2.74, "electron_affinity_hse06_eV": 1.96, "gap_at_face_eV": 0.51, "tensile_surface_stress_averaged_over_directions_N_per_m": 0.0, "outer_atoms_move_out_from_slab_middle_A": {"Ba": -0.22}}, "structure": {"cell": {"a": 9.361, "b": 8.828, "c": 8.778, "beta": 113.43}, "sites": [["Ba", "4e", 0.311, 0.182, 0.4521], ["Sr", "2a", 0, 0, 0], ["Sr", "4e", 0.2797, 0.6534, 0.2858], ["Sb", "4e", 0.0021, 0.1171, 0.6171], ["Sb", "4e", 0.3999, 0.5369, 0.6772]], "relaxed_in": "r²SCAN+rVV10", "starting_structure": "a guess, made by putting other elements into another crystal's structure, and relaxing or resizing it with learned potentials", "slab": {"atoms": 54, "thickness_A": 26.5, "surface_cell": {"a": 8.78, "b": 9.36, "gamma": 66.6}}}, "ground_state": {"method": "r²SCAN+rVV10", "program": "dft", "energy_above_hull_meV_per_atom": 0, "magnetic_order": "none"}, "notes_on_the_results": {"notes": ["The cut breaks 8.0 Sr–Sb (3.24 to 3.69 Å) and 5.3 Ba–Sb (3.62 to 3.66 Å) bonds per nm², besides 5.3 Ba–Sr (3.88 to 4.18 Å) and 2.7 Ba–Sb (4.15 Å) contacts, for the two new faces together."]}, "run_times": {"this_property": ["The learned potential PET-OMat, first guess at the structure, which DFT may not use (18 atoms): 8 s on 4 vCPUs (Intel Xeon).", "The learned potential PET-OMat, screening and relaxations of candidate slabs, 3 runs (at most 128 atoms): from 38 s (1 face) to 3.8 min (15 faces) on 16 vCPUs, summing to 6.7 min.", "r²SCAN+rVV10 relaxation in a fixed cell, 9 runs (cell with vacuum): from 45 s (36 atoms, 9 k-points, 4 steps) to 5.9 min (54 atoms, 20 k-points, 7 steps) on 16 vCPUs (Intel Xeon), summing to 26 min.", "r²SCAN+rVV10 single point, 16 runs: from 12 s (36 atoms, 4 k-points, cell with vacuum) to 6.4 min (54 atoms, 42 k-points, cell with vacuum) on 16 vCPUs, summing to 33 min.", "r²SCAN+rVV10 single point with band energies, 5 runs: from 11 s (18 atoms, 3×3×3 k-mesh, bands at 1 k-point) to 5.9 min (54 atoms, 12 k-points, bands at 17 k-points, cell with vacuum) on 16 vCPUs, summing to 12 min.", "HSE06 single point with band energies (18 atoms, 3×3×3 k-mesh, bands at 8 k-points): 57 s on 32 vCPUs (Intel Xeon).", "HSE06 single point, 2 runs (36 atoms, 4 k-points, cell with vacuum): 1.8 to 2.1 min each on 16 vCPUs (Intel Xeon).", "Together these used 22 vCPU-hours.", "These runs were for 4 cuts of its faces together."]}}